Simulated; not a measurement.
{"formula": "Ba3Ca(CN2)N2", "space_group": "Pnma", "property": "relaxed structure and formation energy", "method": {"name": "r²SCAN", "program": "dft", "known_error": "On compounds other than oxides and halides in our tests, it missed measured formation enthalpies by 0.06 eV per atom and volumes by 1.6% on average. Its competing phases and elements may have used any of our builds. Put on one zero, their energies agreed within 0.13 meV per atom in nine of ten, but about one magnetic run in fifty ended in another state."}, "notes": ["A learned potential took the relaxation's first steps, and DFT finished it. No distortion of lower symmetry was looked for, except any that an order of spins or orbitals brings, so the crystal may be unstable against one.", "The hull is built from a list of measured and predicted phases of these elements, in the same method. Most of those were relaxed by a learned potential and then loosely by DFT, which in a few left the potential's cell as it was.", "A label such as Ba1 counts that element's sites, in the structure's order.", "The formation energy is relative to bcc Ba, fcc Ca, graphite and N₂ molecules.", "Our list of phases has no other structure of this formula, so none was compared.", "The gap in r²SCAN is typically 20 to 30% too narrow, by our tests."], "structure": {"cell": {"a": 12.72, "b": 3.935, "c": 14.876}, "sites": [["Ba", "4c", 0.1011, 0.25, 0.1038], ["Ba", "4c", 0.1226, 0.25, 0.5373], ["Ba", "4c", 0.3369, 0.25, 0.253], ["Ca", "4c", 0.4027, 0.25, 0.8202], ["C", "4c", 0.1649, 0.25, 0.9132], ["N", "4c", 0.0717, 0.25, 0.891], ["N", "4c", 0.2578, 0.25, 0.937], ["N", "4c", 0.2947, 0.25, 0.6865], ["N", "4c", 0.4963, 0.25, 0.1317]], "relaxed_in": "r²SCAN", "before_relaxation": {"source": "a guess, made by putting other elements into another crystal's structure, and relaxing or resizing it with learned potentials", "space_group": "Pnma", "cell": {"a": 12.664, "b": 3.964, "c": 14.75}, "sites": [["Ba", "4c", 0.0994, 0.25, 0.1035], ["Ba", "4c", 0.1249, 0.25, 0.5391], ["Ba", "4c", 0.3347, 0.25, 0.2542], ["Ca", "4c", 0.405, 0.25, 0.8183], ["C", "4c", 0.1655, 0.25, 0.9136], ["N", "4c", 0.0713, 0.25, 0.8936], ["N", "4c", 0.2594, 0.25, 0.9354], ["N", "4c", 0.295, 0.25, 0.6842], ["N", "4c", 0.4949, 0.25, 0.1365]]}}, "values": {"formation_energy_eV_per_atom": -0.829, "energy_above_hull_meV_per_atom": 1, "cohesive_energy_eV_per_atom": 4.71, "band_gap_eV": 1.61, "gap_is_direct": false, "least_direct_gap_eV": 1.64, "density_g_per_cm3": 4.64, "volume_Å3_per_atom": 20.69, "magnetic_order": "none", "dimensions_of_bonding": 3, "is_polar": false, "nearest_neighbours_Å": {"C–N": 1.23, "Ca–N": 2.42, "Ba–N": 2.67}, "neighbours": {"Ba1": "6 N at 2.67 to 3.19 Å and 1 C at 2.95 Å", "Ba2": "6 N at 2.85 to 3.12 Å [BaN₆ octahedron, angles 81 to 97°]", "Ba3": "5 N (1 at 2.72, 2 at 2.77 and 2 at 3.07 Å) and 2 C at 3.09 Å [2 more N at 3.58 Å]", "Ca": "4 N (1 at 2.42, 2 at 2.46 and 1 at 2.53 Å) [CaN₄, with angles of 99, 100, 106 and 122°]", "C": "2 N at 1.23 Å (179° apart) and 3 Ba (1 at 2.95 and 2 at 3.09 Å)", "N1": "1 C at 1.23 Å and 5 Ba (2 at 2.95, 2 at 3.07 and 1 at 3.19 Å)", "N2": "1 C at 1.23 Å, 1 Ca at 2.53 Å and 3 Ba (2 at 2.90 and 1 at 3.18 Å)", "N3": "1 Ca at 2.42 Å and 5 Ba (2 at 2.67, 2 at 2.77 and 1 at 3.12 Å)", "N4": "2 Ca at 2.46 Å (106° apart) and 4 Ba (1 at 2.72, 2 at 2.85 and 1 at 2.98 Å)"}, "shortest_distances_of_other_pairs_Å": {"Ba–Ca": 3.51, "Ba–Ba": 3.73, "Ca–Ca": 3.94}, "lowest_mixture_of_other_formulas": [{"formula": "Ba4(CN2)N2", "space_group": "Pnma", "share_of_atoms": 0.75, "formation_energy_eV_per_atom": -0.771, "structure_is_from": "the Materials Project"}, {"formula": "Ca4(CN2)N2", "space_group": "Pnma", "share_of_atoms": 0.25, "formation_energy_eV_per_atom": -1.01, "structure_is_from": "the Materials Project"}], "energy_above_that_mixture_meV_per_atom": 1}, "notes_on_the_results": {"notes": ["Through its 6 N, Ba1 shares edges with 8 Ba, and corners with 6 Ba (Ba–N–Ba 128 to 171°) and 3 Ca. Through its 6 N, Ba2 shares edges with 8 Ba and 3 Ca, and corners with 1 Ba (Ba–N–Ba 164°) and 3 Ca. Through its 5 N, Ba3 shares edges with 6 Ba, and corners with 7 Ba (Ba–N–Ba 128 to 171°) and 4 Ca. Through its 4 N, Ca shares edges with 3 Ba, and corners with 10 Ba and 2 Ca (Ca–N–Ca 106°). That count leaves out C.", "The relaxed crystal is itself among the listed phases, one built by analogy with a form of Sr₃CaCN₄.", "No moments survive from a start with parallel spins.", "The band gap is indirect, from a point near k = (0.17, 0.5, 0.5) to Γ. The least direct gap lies at Γ. Here k is in the reciprocal axes of the conventional cell."]}, "run_times": {"relaxation_and_ground_state": ["The learned potential PET-MAD, first guess at the structure, which DFT may not use (36 atoms): 15 s on 4 vCPUs (Intel Xeon).", "r²SCAN single point (36 atoms, 12 k-points, spin-polarised): 61 s on 4 vCPUs (AMD EPYC).", "r²SCAN single point (36 atoms, 56 k-points): 11 s on 16 vCPUs (AMD EPYC).", "r²SCAN relaxation (36 atoms, 12 k-points, 8 steps): 23 s on 16 vCPUs (AMD EPYC).", "r²SCAN single point with band energies, 3 runs (36 atoms, 12 k-points): from 15 s (bands at 17 k-points) to 24 s (bands at 46 k-points) on 16 vCPUs (AMD EPYC), summing to 57 s.", "Together these used 29 vCPU-minutes."]}}